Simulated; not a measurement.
{"formula": "V2CrNi", "space_group": "P4/mmm", "property": "relaxed structure and formation energy", "method": {"name": "r²SCAN", "program": "dft", "known_error": "On magnetic metals in our tests, it missed measured formation enthalpies by 0.08 eV per atom and volumes by 2% on average. Its competing phases and elements may have used any of our builds. Put on one zero, their energies agreed within 0.13 meV per atom in nine of ten, but about one magnetic run in fifty ended in another state."}, "notes": ["A learned potential took the relaxation's first steps, and DFT finished it. No distortion of lower symmetry was looked for, except any that an order of spins or orbitals brings, so the crystal may be unstable against one.", "The hull is built from a list of measured and predicted phases of these elements, in the same method. Most of those were relaxed by a learned potential and then loosely by DFT, which in a few left the potential's cell as it was.", "In our tests the cohesive energies of 22 transition metals missed by 0.4 eV per atom on average, and a compound carries its elements' errors in proportion.", "The states at the Fermi level are averaged over about 0.1 eV.", "The formation energy is relative to bcc V, antiferromagnetic bcc Cr and ferromagnetic fcc Ni.", "r²SCAN puts the magnetic metals Cr, Fe and Co too low in energy beside many of their compounds, so one that has been made can seem unstable, most of all where that element is among its competing phases. In our tests, the formation energies of CoSb, Co₂P, Zr₂Co, HfCo₂, FeGe, FeSi and Cr₃Si lay about 0.1 to 0.2 eV per atom above measured ones, but those of Pt's alloys with Cr or Fe (CrPt₃, FePt, FePt₃ and Fe₃Pt) lay about as far below.", "r²SCAN can give a metal moments that are too large, or that the real one lacks, and can choose the wrong order."], "values": {"formation_energy_eV_per_atom": -0.055, "energy_above_hull_meV_per_atom": 81, "cohesive_energy_eV_per_atom": 4.43, "band_gap_eV": 0.0, "states_at_fermi_level_per_eV_per_atom": 0.57, "unenhanced_sommerfeld_coefficient_mJ_per_K2_per_mol_of_atoms": 1.35, "density_g_per_cm3": 7.14, "volume_Å3_per_atom": 12.37, "magnetic_order": "ferrimagnetic", "kind_of_order_is_decided_in_this_method": true, "net_moment_μB_per_formula_unit": 1.63, "dimensions_of_bonding": 3, "is_polar": false, "nearest_neighbours_Å": {"V–Cr": 2.51, "V–Ni": 2.54}, "neighbours": {"V": "4 Cr at 2.51 Å, 4 Ni at 2.54 Å and 6 V (1 at 2.80, 1 at 2.88 and 4 at 2.95 Å)", "Cr": "8 V at 2.51 Å, 2 Ni at 2.84 Å and 4 Cr at 2.95 Å", "Ni": "8 V at 2.54 Å, 2 Cr at 2.84 Å and 4 Ni at 2.95 Å"}, "lowest_mixture_of_other_formulas": [{"formula": "V3Ni2", "space_group": "P2/m", "share_of_atoms": 0.417, "formation_energy_eV_per_atom": -0.192, "structure_is_from": "the Materials Project"}, {"formula": "V3Ni", "space_group": "Pm-3n", "share_of_atoms": 0.333, "formation_energy_eV_per_atom": -0.17, "structure_is_from": "the Materials Project"}, {"formula": "Cr", "share_of_atoms": 0.25}], "energy_above_that_mixture_meV_per_atom": 81}, "structure": {"cell": {"a": 2.95, "c": 5.684}, "sites": [["V", "2g", 0, 0, 0.2464], ["Cr", "1c", 0.5, 0.5, 0], ["Ni", "1d", 0.5, 0.5, 0.5]], "relaxed_in": "r²SCAN", "before_relaxation": {"source": "a calculated one from the Alexandria database", "space_group": "P4/mmm", "cell": {"a": 2.949, "c": 5.663}, "sites": [["V", "2g", 0, 0, 0.242], ["Cr", "1c", 0.5, 0.5, 0], ["Ni", "1d", 0.5, 0.5, 0.5]]}}, "notes_on_the_results": {"notes": ["Another structure of this formula, one built by analogy with a form of V₂CrFe, in space group Fm-3m, lies 34 meV per atom above the crystal."]}, "run_times": {"relaxation_and_ground_state": ["The learned potential PET-OMat, first guess at the structure, which DFT may not use (4 atoms): 14 s on 4 vCPUs (AMD EPYC).", "r²SCAN single point, 3 runs (4 atoms, spin-polarised): from 11 s (192 k-points) to 82 s (784 k-points, light settings) on 4 vCPUs, summing to 2.4 min.", "r²SCAN single point (8 atoms, 2,048 k-points, spin-polarised): 66 s on 16 vCPUs (AMD EPYC).", "r²SCAN relaxation (4 atoms, 810 k-points, spin-polarised, 7 steps): 34 s on 4 vCPUs (Intel Xeon).", "r²SCAN relaxation (4 atoms, 4,096 k-points, spin-polarised, 5 steps): 15 s on 16 vCPUs (AMD EPYC).", "r²SCAN single point, 24 runs (light settings): from 6 s (4 atoms, 968 k-points) to 41 s (8 atoms, 512 k-points, spin-polarised) on 4 vCPUs, summing to 6.4 min.", "r²SCAN single point, 4 runs (8 atoms, spin-polarised, light settings): from 9 s (500 k-points) to 11 s (512 k-points) on 16 vCPUs (AMD EPYC), summing to 40 s.", "r²SCAN relaxation (8 atoms, 400 k-points, spin-polarised, 6 steps): 1.7 min on 16 vCPUs (AMD EPYC).", "r²SCAN single point with band energies (4 atoms, 4,096 k-points, bands at 364 k-points, spin-polarised): 11 s on 16 vCPUs (Intel Xeon).", "Together these used 1.7 vCPU-hours."]}}